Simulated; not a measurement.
{"formula": "Rb2Pb(SeO3)2", "space_group": "R-3m", "property": "orbital make-up of the electronic states", "method": {"name": "r²SCAN, with Löwdin's projections of the states", "program": "our DFT code", "known_error": "In our tests on 61 crystals, our DFT code and VASP agreed within 0.05 eV on a centre and 1 point on a share nine times in ten, but another choice of orbitals often changes a share by 10 to 60% of itself, and typically moves a centre by 0.1 eV, or by 0.3 for an early metal's d and 0.7 for a metal's p."}, "notes": ["Our DFT code projects the states on free atoms' orbitals, made orthogonal by Löwdin's method, and our own script averages over energy, so counts and shares are approximate.", "A shell's centre is the mean energy of the middle 80% of its filled states, over all its element's atoms, and its marks are the means around their 10% and 90% points. Its count includes its share of the bonds, so a formally empty shell has one too.", "What a shell has below the lowest energy that is counted, as in the 2s bands of N, O and F, is left out, so its count can be short.", "Energies are from the valence-band top, and states are counted down to −12 eV, or −17 for Rb 4p and Pb 6s. A shell may have gaps between its marks, so its centre is a mean and needn't be a level. Weight in a distant band can pull a mark far out, and the centre too.", "The shares of the highest filled and the lowest empty state are means over any states that are degenerate with them. Those within 0.3 eV can differ, since a flatter band nearby can outweigh that state.", "The rest of the states lies in shells that aren't named, such as most elements' outer s, or in no orbital, as between the atoms. Most metals' empty p shells aren't projected on, so their neighbours' counts and shares take in part of that weight.", "These states are calculated without spin–orbit coupling, which would split Pb 6p, Rb 4p and Se 4p.", "The remaining notes are on the crystal's structure and ground state.", "The gap in r²SCAN is typically 20 to 30% too narrow, by our tests.", "With spin–orbit coupling a gap in r²SCAN is usually too narrow, so it needn't be nearer the real one than the gap without."], "values": {"filled_shells": {"Rb 4p": {"electrons_per_atom": 6.0, "centre_eV": -9.63, "lower_mark_eV": -9.9, "upper_mark_eV": -9.4}, "Pb 6s": {"electrons_per_atom": 1.9, "centre_eV": -5.63, "lower_mark_eV": -7.6, "upper_mark_eV": -0.2}, "Pb 6p": {"electrons_per_atom": 0.9, "centre_eV": -3.67, "lower_mark_eV": -6.6, "upper_mark_eV": -2.0}, "Se 4p": {"electrons_per_atom": 2.2, "centre_eV": -5.01, "lower_mark_eV": -6.8, "upper_mark_eV": -1.6}, "O 2p": {"electrons_per_atom": 4.9, "centre_eV": -2.79, "lower_mark_eV": -6.2, "upper_mark_eV": -0.9}}, "shares_within_0.3_eV_of_the_valence_band_top_percent": {"O 2p": 75, "Pb 6s": 19, "Se 4p": 1, "the rest": 5}, "shares_within_0.3_eV_of_the_conduction_band_bottom_percent": {"Pb 6p": 39, "Se 4p": 17, "O 2p": 8, "the rest": 36}, "shares_of_the_highest_filled_state_percent": {"O 2p": 74, "Pb 6s": 24, "the rest": 2}, "shares_of_the_lowest_empty_state_percent": {"Pb 6p": 40, "Se 4p": 16, "O 2p": 5, "the rest": 39}}, "structure": {"cell": {"a": 5.963, "c": 20.373}, "sites": [["Rb", "6c", 0, 0, 0.198], ["Pb", "3a", 0, 0, 0], ["Se", "6c", 0, 0, 0.3828], ["O", "18h", 0.1496, 0.8504, 0.5826]], "relaxed_in": "r²SCAN", "starting_structure": "a calculated one, made by putting other elements into a structure from the Materials Project or the Crystallography Open Database and relaxing it with the learned potential PET-OMat"}, "ground_state": {"method": "r²SCAN", "program": "our DFT code", "energy_above_hull_meV_per_atom": 0, "magnetic_order": "none"}, "notes_on_the_results": {"notes": ["The highest energy at which Rb 4p holds most of the states is −9.33 eV, and the next band begins 1.55 eV above that."]}, "run_times": {"this_property": ["Our DFT code, r²SCAN single point with density of states (11 atoms, 5×5×5 k-mesh, 11×11×11 k-mesh for the density of states): 9 s on 16 vCPUs (AMD EPYC)."]}}